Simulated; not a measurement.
{"formula": "CsInH", "space_group": "R-3m", "property": "optical response and colour of a metal", "method": {"name": "r²SCAN+rVV10", "program": "dft", "known_error": "In our tests on 21 metals, its reflectance near 633 nm missed the measured one by 4 percentage points in the median, but by 19 to 28 in copper, TiN and AuAl₂, and in an earlier test by 38 in VN."}, "notes": ["The spectrum is that of independent particles, without local fields or spin–orbit coupling. The free electrons' damping isn't calculated, but taken as 0.1 eV. The transitions between bands are smeared by 0.1 eV, and their lifetimes, which would smooth peaks and dips, are left out.", "A reflectance is a flat surface's at normal incidence, and the colour is that of its mirror reflection in daylight. They and ε are means over polarisations. The film is free-standing and has that mean ε, and the sunlight is AM1.5G. The sphere is far smaller than the wavelength, and a value for a range is a mean over photon energy. The dip is the lowest clear local minimum from 390 to 750 nm, and its place is only rough."], "caution": "Some of these results are doubtful; see the notes after them.", "structure": {"cell": {"a": 5.248, "c": 22.951}, "sites": [["Cs", "6c", 0, 0, 0.1038], ["In", "6c", 0, 0, 0.3251], ["H", "6c", 0, 0, 0.2419]], "relaxed_in": "r²SCAN+rVV10", "starting_structure": "a calculated one from the Alexandria database"}, "values": {"unscreened_plasma_energy_of_free_electrons_eV": null, "polarisation_of_plasmon_and_onset": "none, as they are those of the mean ε", "lowest_plasmon_eV": null, "interband_onset_eV": null, "reflectance_percent": {"450 nm": 37, "550 nm": 36, "633 nm": 32, "650 nm": 33}, "permittivity_at_633_nm": {"ε1": 4.5, "ε2": 7.1}, "dip_in_reflectance": {"wavelength_nm": 610, "reflectance_percent": 31}, "interband_ε2": {"0.5 eV": 9.6, "0.75 eV": 7.1, "1 eV": 12, "1.25 eV": 9.9, "1.5 eV": 8.1, "2 eV": 7.0, "3 eV": 5.6, "5 eV": 4.4}, "colour_CIELAB": {"L*": 66, "a*": -5, "b*": -2, "C*": 6}, "sunlight_absorbed_by_an_opaque_piece_percent": 65, "daylight_through_a_10_nm_film_percent": 45, "width_of_hyperbolic_range_eV": 0.0, "absorption_of_a_small_sphere_in_water_um2_per_um3": {"400 to 700 nm": 19, "700 to 1350 nm": 5.3}, "mean_interband_ε2_from_800_to_2500_nm": 9.2}, "ground_state": {"method": "r²SCAN+rVV10", "program": "dft", "energy_above_hull_meV_per_atom": 0, "magnetic_order": "none"}, "notes_on_the_results": {"notes": ["In this method it is a semimetal, whose few free carriers depend on how the Fermi level is smeared. Their plasma energy comes out about 0.5 eV (0.6 across c and 0.1 along c), which is too rough to count as a value, and the plasmon gets none either.", "Up to 8 eV, the mean ε₂ of the transitions between bands has local peaks of 11 at 1.1 eV, 9.6 at 2.3 eV and 5.5 at 4.7 eV. It is already over 1 at 0.3 eV, the lowest energy that is looked at, so no onset is given.", "At 633 nm, by axis, ε is 3.2 + 9.7i across c and 7.1 + 1.9i along c. Depending on the polarisation, it reflects 37% across c and 22% along c, a contrast of 15 points.", "Between 0.5 and 5 eV, a small sphere of it in water absorbs with its most prominent peak at 4.05 eV, where its cross-section for each volume is 85 μm² per μm³ and ε is −1.8 + 2.7i for the polarisation that absorbs most. The sphere's plasmon needs ε₁ near −3.5 and a small ε₂.", "From 4.98 eV to 7.51 eV, ε₁ is negative for one polarisation and positive for another, and that is the widest of several such stretches. But to count as hyperbolic it has to be larger in size than ε₂ in both, and no such range is 0.05 eV wide. Within that stretch it comes nearest at 5.92 eV, where ε is 0.92 + 2.0i across c and −2.4 + 3.0i along c.", "The remaining notes are on the crystal's structure and ground state.", "The ground state's bands, in r²SCAN+rVV10, touch or overlap only slightly, and that functional can close a real gap."]}, "run_times": {"this_property": ["r²SCAN+rVV10 single point with independent-particle optics (6 atoms, 338 k-points, 169-point k-mesh for the optics, 74 bands, k·p interpolation between the k-points): 48 s on 4 vCPUs (Intel Xeon)."]}}